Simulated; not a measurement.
{"formula": "BaBr2", "space_group": "Pnma", "property": "the band gap in LAK, TASK, mTASK or HLE17, semilocal stand-ins for a hybrid", "method": {"name": "a meta-GGA made for gaps, starting from the crystal as relaxed in r²SCAN+rVV10", "program": "VASP 6.6.1", "settings": {"functional": "TASK"}, "run_in": "TASK", "in_general": "Each meta-GGA is self-consistent on the ground state's structure and magnetic order, without spin–orbit coupling. In our tests against measured gaps, mean errors for s–p semiconductors and wide-gap insulators were: TASK +0.1 and −0.5 eV, mTASK +0.4 and +0.5, LAK −0.2 and −2.4, HLE17 −0.3 and −1.7, and r²SCAN −0.6 and −2.5. All were low for oxides with empty d shells, and TASK averaged −0.7 in oxides and fluorides. VASP gives the levels, and our own scripts find the band edges. Any check in GPAW calls Libxc through a wrapper of our own for LAK and HLE17, and makes some of its PAW files afresh."}, "values": {"band_gap_in_TASK_in_eV": 6.16, "excess_of_the_least_direct_gap_over_the_band_gap_in_TASK_in_eV": 0}, "structure": {"cell": {"a": 8.232, "b": 4.932, "c": 9.921}, "sites": [["Ba", "4c", 0.2487, 0.25, 0.1199], ["Br", "4c", 0.0292, 0.25, 0.8294], ["Br", "4c", 0.1438, 0.25, 0.4312]], "relaxed_in": "r²SCAN+rVV10", "starting_structure": "a measured one from the Crystallography Open Database"}, "notes_on_the_results": {"notes": ["Band gap in TASK, by VASP, on the structure that r²SCAN+rVV10 gave: 6.16 eV, direct, at Γ.", "Band gap in r²SCAN+rVV10 itself, by our DFT code in the ground state: 4.66 eV, direct, at Γ."]}, "run_times": {"this_calculation": ["VASP, TASK ground state and band-edge search (12 atoms, 24 k-points): 4.1 min on 16 vCPUs (AMD EPYC)."]}}